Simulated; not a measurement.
{"series": "Responses to fields and strains: ZrO2 with 2 Ti on cation sites, in a cell of 32 formula units, as a (111) film", "what_changes": "the strain", "about": "These values are gathered from the members' own records, and the series may have further members that aren't given here. A pair of members is compared in the methods that have both. The methods disagree on it if two put it in opposite orders, each by more than any stated margin, and it's otherwise too close to tell if one is within that margin. Signs are counted likewise. A percentage is null where the mean size is within the margin. Agreement between methods doesn't show that they're right.", "quantities": [{"quantity": "the polar phase's static permittivity normal to the film", "methods_and_checks": ["DFT, for one domain at 0 K, from structures that the learned potential PET-MAD proposed. Each functional has its own relaxations. Against measurements, the static permittivity of stress-free cells in r²SCAN+rVV10 had errors of −31 to +145% (8 values) in HfO2 and its alloys and −11 to +27% (6 values) in ZrO2 and its alloys."], "members": [{"member": "-3%", "r²SCAN+rVV10": 27.2, "r²SCAN": 28.3, "PBEsol": 28.6, "LDA": 26.5}, {"member": "-2%", "r²SCAN+rVV10": 26.9, "r²SCAN": 27.9, "PBEsol": 28.2, "LDA": 26.2}, {"member": "-1%", "r²SCAN+rVV10": 26.8, "r²SCAN": 27.9, "PBEsol": 28.2, "LDA": 26.1}, {"member": "0%", "r²SCAN+rVV10": 27.1, "r²SCAN": 28.3, "PBEsol": 28.5, "LDA": 26.3}, {"member": "1%", "r²SCAN+rVV10": 27.8, "r²SCAN": 29.1, "PBEsol": 29.2, "LDA": 26.9}, {"member": "2%", "r²SCAN+rVV10": 29.7, "r²SCAN": 31.5, "PBEsol": 30.9, "LDA": 28.7}, {"member": "3%", "note": "In r²SCAN+rVV10 the polar cell lies 27% of the way from the pure phase to the tetragonal phase, so its piezoelectric constants can be far from an undistorted one's.", "r²SCAN+rVV10": 38.2, "LDA": 37.3}], "agreement": {"margin": 0.4, "all methods": {"on_each_member's_sign": {"agree": 7, "disagree": 0}, "on_each_pair's_order": {"agree": 14, "disagree": 0, "too_close_to_tell": 7}}, "LDA against r²SCAN+rVV10": {"on_each_member's_sign": {"agree": 7, "disagree": 0}, "on_each_pair's_order": {"agree": 14, "disagree": 0, "too_close_to_tell": 7}, "mean_difference": -0.814, "mean_absolute_difference_as_percent_of_the_mean_size": 2.8, "mean_absolute_difference_in_changes_between_members_as_percent_of_their_mean_size": 3.7}, "r²SCAN against r²SCAN+rVV10": {"on_each_member's_sign": {"agree": 6, "disagree": 0}, "on_each_pair's_order": {"agree": 9, "disagree": 0, "too_close_to_tell": 6}, "mean_difference": 1.25, "mean_absolute_difference_as_percent_of_the_mean_size": 4.5, "mean_absolute_difference_in_changes_between_members_as_percent_of_their_mean_size": 27.2}, "PBEsol against r²SCAN+rVV10": {"on_each_member's_sign": {"agree": 6, "disagree": 0}, "on_each_pair's_order": {"agree": 9, "disagree": 0, "too_close_to_tell": 6}, "mean_difference": 1.35, "mean_absolute_difference_as_percent_of_the_mean_size": 4.9, "mean_absolute_difference_in_changes_between_members_as_percent_of_their_mean_size": 7.5}}}, {"quantity": "the polar phase's e33, in C/m²", "methods_and_checks": ["DFT, for one domain at 0 K, from structures that the learned potential PET-MAD proposed. Each functional has its own relaxations. Signs are for an axis along the polarisation, as counted from the fluorite structure. This quantity wasn't checked against measurements in HfO2 or ZrO2."], "members": [{"member": "-3%", "r²SCAN+rVV10": -2.77, "r²SCAN": -2.45, "PBEsol": -2.59, "LDA": -3.0}, {"member": "-2%", "r²SCAN+rVV10": -2.28, "r²SCAN": -2.07, "PBEsol": -2.12, "LDA": -2.43}, {"member": "-1%", "r²SCAN+rVV10": -2.06, "r²SCAN": -2.01, "PBEsol": -1.9, "LDA": -2.1}, {"member": "0%", "r²SCAN+rVV10": -2.17, "r²SCAN": -2.02, "PBEsol": -1.99, "LDA": -1.96}, {"member": "1%", "r²SCAN+rVV10": -2.07, "r²SCAN": -1.78, "PBEsol": -1.98, "LDA": -2.2}, {"member": "2%", "r²SCAN+rVV10": -1.98, "r²SCAN": -2.01, "PBEsol": -1.86, "LDA": -2.15}, {"member": "3%", "note": "In r²SCAN+rVV10 the polar cell lies 27% of the way from the pure phase to the tetragonal phase, so its piezoelectric constants can be far from an undistorted one's.", "r²SCAN+rVV10": -2.88, "LDA": -2.79}], "agreement": {"margin": 0.015, "all methods": {"on_each_member's_sign": {"agree": 7, "disagree": 0}, "on_each_pair's_order": {"agree": 14, "disagree": 7}}, "LDA against r²SCAN+rVV10": {"on_each_member's_sign": {"agree": 7, "disagree": 0}, "on_each_pair's_order": {"agree": 15, "disagree": 5, "too_close_to_tell": 1}, "mean_difference": -0.06, "mean_absolute_difference_as_percent_of_the_mean_size": 6.3, "mean_absolute_difference_in_changes_between_members_as_percent_of_their_mean_size": 45.0}, "r²SCAN against r²SCAN+rVV10": {"on_each_member's_sign": {"agree": 6, "disagree": 0}, "on_each_pair's_order": {"agree": 10, "disagree": 1, "too_close_to_tell": 4}, "mean_difference": 0.165, "mean_absolute_difference_as_percent_of_the_mean_size": 7.9, "mean_absolute_difference_in_changes_between_members_as_percent_of_their_mean_size": 53.7}, "PBEsol against r²SCAN+rVV10": {"on_each_member's_sign": {"agree": 6, "disagree": 0}, "on_each_pair's_order": {"agree": 13, "disagree": 0, "too_close_to_tell": 2}, "mean_difference": 0.148, "mean_absolute_difference_as_percent_of_the_mean_size": 6.7, "mean_absolute_difference_in_changes_between_members_as_percent_of_their_mean_size": 13.4}}}, {"quantity": "the polar phase's d33 with its plane clamped, in pm/V", "methods_and_checks": ["DFT, for one domain at 0 K, from structures that the learned potential PET-MAD proposed. Each functional has its own relaxations. Signs are for an axis along the polarisation, as counted from the fluorite structure. This quantity wasn't checked against measurements in HfO2 or ZrO2."], "members": [{"member": "-3%", "r²SCAN+rVV10": -3.96, "r²SCAN": -4.44, "PBEsol": -3.84, "LDA": -3.5}, {"member": "-2%", "r²SCAN+rVV10": -3.06, "r²SCAN": -3.44, "PBEsol": -2.84, "LDA": -2.54}, {"member": "-1%", "r²SCAN+rVV10": -2.52, "r²SCAN": -3.02, "PBEsol": -2.22, "LDA": -1.88}, {"member": "0%", "r²SCAN+rVV10": -2.29, "r²SCAN": -2.96, "PBEsol": -1.85, "LDA": -1.33}, {"member": "1%", "r²SCAN+rVV10": -1.97, "r²SCAN": -2.14, "PBEsol": -1.59, "LDA": -0.81}, {"member": "2%", "r²SCAN+rVV10": -0.55, "r²SCAN": -0.42, "PBEsol": -0.16, "LDA": 0.2}, {"member": "3%", "note": "In r²SCAN+rVV10 the polar cell lies 27% of the way from the pure phase to the tetragonal phase, so its piezoelectric constants can be far from an undistorted one's.", "r²SCAN+rVV10": 5.96, "LDA": 6.62}], "agreement": {"margin": 0.05, "all methods": {"on_each_member's_sign": {"agree": 6, "disagree": 1}, "on_each_pair's_order": {"agree": 21, "disagree": 0}}, "LDA against r²SCAN+rVV10": {"on_each_member's_sign": {"agree": 6, "disagree": 1}, "on_each_pair's_order": {"agree": 21, "disagree": 0}, "mean_difference": 0.736, "mean_absolute_difference_as_percent_of_the_mean_size": 25.4, "mean_absolute_difference_in_changes_between_members_as_percent_of_their_mean_size": 8.7}, "r²SCAN against r²SCAN+rVV10": {"on_each_member's_sign": {"agree": 6, "disagree": 0}, "on_each_pair's_order": {"agree": 15, "disagree": 0}, "mean_difference": -0.345, "mean_absolute_difference_as_percent_of_the_mean_size": 16.2, "mean_absolute_difference_in_changes_between_members_as_percent_of_their_mean_size": 24.8}, "PBEsol against r²SCAN+rVV10": {"on_each_member's_sign": {"agree": 6, "disagree": 0}, "on_each_pair's_order": {"agree": 15, "disagree": 0}, "mean_difference": 0.308, "mean_absolute_difference_as_percent_of_the_mean_size": 12.9, "mean_absolute_difference_in_changes_between_members_as_percent_of_their_mean_size": 10.7}}}, {"quantity": "the tetragonal phase's static permittivity normal to the film, with its fourfold axis at about 55° to the film's normal", "methods_and_checks": ["DFT, for one domain at 0 K, from structures that the learned potential PET-MAD proposed. Each functional has its own relaxations. Against measurements, the static permittivity of stress-free cells in r²SCAN+rVV10 had errors of −31 to +145% (8 values) in HfO2 and its alloys and −11 to +27% (6 values) in ZrO2 and its alloys."], "members": [{"member": "-3%", "note": "In r²SCAN+rVV10, r²SCAN and PBEsol the tetragonal cell has distorted with the cell's own period, and only 20 to 33% of the Hf and Zr that could have eight bonds keep them. That can halve its permittivity. The other methods are in a less distorted form.", "r²SCAN+rVV10": 34.6, "r²SCAN": 38.7, "PBEsol": 70.7, "LDA": 37.4}, {"member": "-2%", "note": "Its own record lists a doubt. The tetragonal phase's ions don't respond linearly to fields of ±1 MV/cm in r²SCAN+rVV10, so its linear values may hold only for much smaller ones.", "r²SCAN+rVV10": 53.5, "r²SCAN": 53.2, "PBEsol": 57.4, "LDA": 50.1}, {"member": "-1%", "note": "In r²SCAN the tetragonal cell has distorted with the cell's own period, and only 77% of the Hf and Zr that could have eight bonds keep them. That can halve its permittivity. The other methods are in a less distorted form.", "r²SCAN+rVV10": 65.5, "r²SCAN": 63.5, "PBEsol": 81.6, "LDA": 54.1}, {"member": "0%", "note": "In r²SCAN the tetragonal cell has distorted with the cell's own period, and only 73% of the Hf and Zr that could have eight bonds keep them. That can halve its permittivity. The other methods are in a less distorted form.", "r²SCAN+rVV10": 38.0, "r²SCAN": 40.7, "PBEsol": 40.6, "LDA": 37.5}, {"member": "1%", "note": "In r²SCAN and PBEsol the tetragonal cell has distorted with the cell's own period, and only 73% of the Hf and Zr that could have eight bonds keep them. That can halve its permittivity. The other methods are in a less distorted form.", "r²SCAN+rVV10": 38.9, "r²SCAN": 41.4, "PBEsol": 40.1, "LDA": 36.7}, {"member": "2%", "note": "In every method the tetragonal cell has distorted with the cell's own period, and only 60 to 73% of the Hf and Zr that could have eight bonds keep them. That can halve its permittivity.", "r²SCAN+rVV10": 32.8, "r²SCAN": 34.7, "PBEsol": 34.5, "LDA": 30.4}, {"member": "3%", "note": "In every method the tetragonal cell has distorted with the cell's own period, and only 33 to 60% of the Hf and Zr that could have eight bonds keep them. That can halve its permittivity.", "r²SCAN+rVV10": 29.4, "r²SCAN": 32.4, "PBEsol": 30.6, "LDA": 27.9}], "agreement": {"margin": 0.5, "all methods": {"on_each_member's_sign": {"agree": 7, "disagree": 0}, "on_each_pair's_order": {"agree": 17, "disagree": 4}}, "r²SCAN against r²SCAN+rVV10": {"on_each_member's_sign": {"agree": 7, "disagree": 0}, "on_each_pair's_order": {"agree": 21, "disagree": 0}, "mean_difference": 1.7, "mean_absolute_difference_as_percent_of_the_mean_size": 5.6, "mean_absolute_difference_in_changes_between_members_as_percent_of_their_mean_size": 16.7}, "PBEsol against r²SCAN+rVV10": {"on_each_member's_sign": {"agree": 7, "disagree": 0}, "on_each_pair's_order": {"agree": 17, "disagree": 3, "too_close_to_tell": 1}, "mean_difference": 8.97, "mean_absolute_difference_as_percent_of_the_mean_size": 21.5, "mean_absolute_difference_in_changes_between_members_as_percent_of_their_mean_size": 88.8}, "LDA against r²SCAN+rVV10": {"on_each_member's_sign": {"agree": 7, "disagree": 0}, "on_each_pair's_order": {"agree": 18, "disagree": 2, "too_close_to_tell": 1}, "mean_difference": -2.66, "mean_absolute_difference_as_percent_of_the_mean_size": 8.3, "mean_absolute_difference_in_changes_between_members_as_percent_of_their_mean_size": 32.0}}}, {"quantity": "the monoclinic phase's static permittivity normal to the film, with its long axis (when stress-free) at about 55° to the film's normal, its twofold axis at about 55° to the film's normal and the normal within its acute angle", "methods_and_checks": ["DFT, for one domain at 0 K, from structures that the learned potential PET-MAD proposed. Each functional has its own relaxations. Against measurements, the static permittivity of stress-free cells in r²SCAN+rVV10 had errors of −31 to +145% (8 values) in HfO2 and its alloys and −11 to +27% (6 values) in ZrO2 and its alloys."], "members": [{"member": "-2%", "note": "In every method the monoclinic cell lies 37 to 44% of the way from the pure phase to the tetragonal phase, so its permittivity can be far from an undistorted one's.", "r²SCAN+rVV10": 21.4, "r²SCAN": 21.5, "PBEsol": 22.3}, {"member": "-1%", "note": "In every method the monoclinic cell lies 33 to 39% of the way from the pure phase to the tetragonal phase, so its permittivity can be far from an undistorted one's.", "r²SCAN+rVV10": 22.3, "r²SCAN": 22.4, "PBEsol": 23.1, "LDA": 22.7}, {"member": "0%", "note": "In every method the monoclinic cell lies 28 to 36% of the way from the pure phase to the polar phase or the tetragonal phase, so its permittivity can be far from an undistorted one's.", "r²SCAN+rVV10": 23.3, "r²SCAN": 23.4, "PBEsol": 23.8, "LDA": 23.2}], "agreement": {"margin": 0.2, "all methods": {"on_each_member's_sign": {"agree": 3, "disagree": 0}, "on_each_pair's_order": {"agree": 3, "disagree": 0}}, "r²SCAN against r²SCAN+rVV10": {"on_each_member's_sign": {"agree": 3, "disagree": 0}, "on_each_pair's_order": {"agree": 3, "disagree": 0}, "mean_difference": 0.1, "mean_absolute_difference_as_percent_of_the_mean_size": 0.4, "mean_absolute_difference_in_changes_between_members_as_percent_of_their_mean_size": 0.0}, "PBEsol against r²SCAN+rVV10": {"on_each_member's_sign": {"agree": 3, "disagree": 0}, "on_each_pair's_order": {"agree": 3, "disagree": 0}, "mean_difference": 0.733, "mean_absolute_difference_as_percent_of_the_mean_size": 3.3, "mean_absolute_difference_in_changes_between_members_as_percent_of_their_mean_size": 21.1}, "LDA against r²SCAN+rVV10": {"on_each_member's_sign": {"agree": 2, "disagree": 0}, "on_each_pair's_order": {"agree": 1, "disagree": 0}, "mean_difference": 0.15, "mean_absolute_difference_as_percent_of_the_mean_size": 1.1, "mean_absolute_difference_in_changes_between_members_as_percent_of_their_mean_size": 50.0}}}, {"quantity": "the monoclinic phase's static permittivity normal to the film, with its long axis (when stress-free) at about 55° to the film's normal, its twofold axis at about 55° to the film's normal and the normal within its obtuse angle", "methods_and_checks": ["DFT, for one domain at 0 K, from structures that the learned potential PET-MAD proposed. Each functional has its own relaxations. Against measurements, the static permittivity of stress-free cells in r²SCAN+rVV10 had errors of −31 to +145% (8 values) in HfO2 and its alloys and −11 to +27% (6 values) in ZrO2 and its alloys."], "members": [{"member": "1%", "r²SCAN+rVV10": 24.5, "r²SCAN": 24.9, "PBEsol": 25.1, "LDA": 23.4}, {"member": "2%", "r²SCAN+rVV10": 23.8, "r²SCAN": 24.3, "PBEsol": 24.5, "LDA": 22.9}, {"member": "3%", "r²SCAN+rVV10": 23.4, "r²SCAN": 23.8, "PBEsol": 24.2, "LDA": 22.6}], "agreement": {"margin": 0.2, "all methods": {"on_each_member's_sign": {"agree": 3, "disagree": 0}, "on_each_pair's_order": {"agree": 3, "disagree": 0}}, "r²SCAN against r²SCAN+rVV10": {"on_each_member's_sign": {"agree": 3, "disagree": 0}, "on_each_pair's_order": {"agree": 3, "disagree": 0}, "mean_difference": 0.433, "mean_absolute_difference_as_percent_of_the_mean_size": 1.8, "mean_absolute_difference_in_changes_between_members_as_percent_of_their_mean_size": 9.1}, "PBEsol against r²SCAN+rVV10": {"on_each_member's_sign": {"agree": 3, "disagree": 0}, "on_each_pair's_order": {"agree": 3, "disagree": 0}, "mean_difference": 0.7, "mean_absolute_difference_as_percent_of_the_mean_size": 2.9, "mean_absolute_difference_in_changes_between_members_as_percent_of_their_mean_size": 18.2}, "LDA against r²SCAN+rVV10": {"on_each_member's_sign": {"agree": 3, "disagree": 0}, "on_each_pair's_order": {"agree": 3, "disagree": 0}, "mean_difference": -0.933, "mean_absolute_difference_as_percent_of_the_mean_size": 3.9, "mean_absolute_difference_in_changes_between_members_as_percent_of_their_mean_size": 27.3}}}]}